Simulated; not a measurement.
{"formula": "Ba2IrN2", "space_group": "I4/mmm", "property": "band gap", "method": {"name": "HSE06, without phonons or spin–orbit coupling", "program": "dft", "known_error": "In our tests HSE06 left no gap in two magnets that are measured to have one of about 1 eV or more."}, "notes": ["The calculation keeps the crystal's symmetry, so it could miss a gap that needs orbitals or charges to order, or atoms to pair.", "Spin–orbit coupling, which is left out, can open a gap in a partly filled 4d or 5d shell.", "An atomic sphere holds only a third to three quarters of a 4d or 5d ion's spin."], "caution": "Some of these results are doubtful; see the notes after them.", "structure": {"cell": {"a": 4.19, "c": 12.852}, "sites": [["Ba", "4e", 0, 0, 0.3592], ["Ir", "2a", 0, 0, 0], ["N", "4e", 0, 0, 0.1426]], "relaxed_in": "r²SCAN", "starting_structure": "a calculated one, made by putting other elements into a structure from the Materials Project or the Crystallography Open Database and relaxing it with the learned potential PET-OMat"}, "values": {"band_gap_eV": 0.0, "sizes_of_the_largest_moments_within_atomic_spheres_μB": {"Ir": 0.29}}, "ground_state": {"method": "r²SCAN", "program": "dft", "energy_above_hull_meV_per_atom": 33, "band_gap_eV": 0.0, "band_gap_with_spin_orbit_eV": 0.0, "magnetic_order": "ferromagnetic"}, "notes_on_the_results": {"notes": ["It isn't counted as a half-metal in HSE06: the minority spin has a gap of 1.72 eV, but the Fermi level lies at or beyond its upper edge.", "HSE06's state is the lower of two that were found with the d or f orbitals filled differently, by 8 meV per atom.", "HSE06's run for the gap ends with other moments than the ground state's: the net moment per formula unit goes from 0.66 to 1.00 μB.", "The remaining notes are on the crystal's structure and ground state.", "DFT often gives a metal weak moments that the real one lacks, so this one's may not be real."]}, "run_times": {"this_property": ["HSE06 single point with band energies, 2 runs (5 atoms, 147 k-points, bands at 5 k-points, spin-polarised): 28 to 30 s each on 16 vCPUs (AMD EPYC).", "PBEsol+U single point, 2 runs (5 atoms, 32 k-points, spin-polarised): 3 to 4 s each on 4 vCPUs (AMD EPYC).", "PBEsol+U search for the lowest filling of the orbitals (5 atoms, 32 k-points, spin-polarised, light settings): 31 s on 4 vCPUs (AMD EPYC).", "PBEsol+U single point (5 atoms, 32 k-points, spin-polarised): 8 s on 4 vCPUs (AMD EPYC).", "Together these used 19 vCPU-minutes."]}}